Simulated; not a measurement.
{"formula": "Hg3HfTe2F6", "space_group": "P-3m1", "property": "refractive index and optical absorption", "method": {"name": "r²SCAN+rVV10 by independent particles, moved to HSE06's gap, without excitons, local fields, phonons or spin–orbit coupling", "program": "dft", "known_error": "In our tests on 54 crystals with direct gaps over 1.2 eV, it missed the refractive index measured below the gap by 3% on average, while Abbe numbers were about a quarter too high, and absorption near the edge was often only half the measured."}, "notes": ["Local fields would lower the index and the absorption most for light polarised perpendicular to its layers. In our tests on four layered semiconductors, that index less the one within the layers was 0.2 to 0.6 too high, so a large birefringence may be half the real one, and a small one many times too small or of the wrong sign.", "The onsets share the error of HSE06's gap. In our tests on 150 semiconductors to which it gave 1 to 4 eV, HSE06 missed the measured gap by 0.3 eV on average, and was up to about 1 eV too narrow in ionic ones.", "Coordinates of k are in the reciprocal axes of the conventional cell.", "The remaining notes are on the crystal's structure and ground state.", "The gap of a halide in r²SCAN+rVV10 is typically 25 to 35% too narrow, by our tests."], "caution": "Some of these results are doubtful; see the notes after them.", "values": {"refractive_index_at_long_wavelengths": 2.29, "electronic_permittivity": 5.25, "refractive_index_at_589_nm": 2.47, "refractive_index_at_589_nm_by_polarisation": {"across c": 2.51, "along c": 2.37}, "birefringence_at_long_wavelengths": 0.117, "birefringence_at_589_nm": 0.142, "abbe_number": 9.2, "onset_of_direct_absorption_at_1_per_μm_eV": 3.54, "onset_above_band_gap_eV": 0.23, "onset_of_direct_absorption_at_10_per_μm_eV": 3.63, "direct_absorption_at_589_nm_per_μm": 0, "efficiency_of_an_ideal_solar_cell_0.5_μm_thick_by_direct_absorption_percent": 1.0}, "structure": {"cell": {"a": 7.949, "c": 4.666}, "sites": [["Hg", "3e", 0.5, 0, 0], ["Hf", "1b", 0, 0, 0.5], ["Te", "2d", "1/3", "2/3", 0.2883], ["F", "6i", 0.121, 0.879, 0.2619]], "relaxed_in": "r²SCAN+rVV10", "starting_structure": "a calculated one, made by putting other elements into a structure from the Materials Project or the Crystallography Open Database and relaxing it with the learned potential PET-OMat"}, "ground_state": {"method": "r²SCAN+rVV10", "program": "dft", "energy_above_hull_meV_per_atom": 30, "magnetic_order": "none"}, "notes_on_the_results": {"notes": ["Every transition is moved up by 0.53 eV, which makes the least direct gap 3.54 eV, as in HSE06. The band gap in HSE06 is 3.31 eV, and without phonons nothing is absorbed between the two.", "The transition across r²SCAN+rVV10's least direct gap, at a point near k = (0, 0, 0.06), is allowed: its Kane energy 2|p|²/m is 4.73 eV, as a mean over polarisations (7.1 across c and 0.00 along c). That is summed over the 2 transitions within about 0.03 eV of the lowest. Another strong transition lies only 0.05 eV higher, and isn't counted.", "The polarisations' onsets lie close together: their spread, from where one reaches 1 per μm to where all do, is 0.01 eV.", "Up to 11 eV, the mean ε₂, smoothed by 0.1 eV, has peaks of 12 at 4.1 eV, 12 at 4.6 eV, 3.3 at 6.4 eV and 3.2 at 9.9 eV.", "Spin–orbit coupling, which is left out, narrows the least direct gap by 0.17 eV, and may move the onsets by as much.", "The remaining notes are on the crystal's structure and ground state.", "The crystal's relaxation moved far from the starting structure."]}, "run_times": {"this_property": ["HSE06 single point with band energies (12 atoms, 36 k-points, bands at 5 k-points): 18 s on 16 vCPUs (AMD EPYC).", "r²SCAN+rVV10 single point with independent-particle optics (12 atoms, 72 k-points, 134 bands, k·p interpolation between the k-points): 67 s on 4 vCPUs (Intel Xeon).", "r²SCAN+rVV10 single point with independent-particle optics (12 atoms, 72 k-points, 1 k-point for the optics, 28 empty bands): 37 s on 4 vCPUs (Intel Xeon).", "Together these used 12 vCPU-minutes."]}}